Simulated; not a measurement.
{"material": "amorphous SiO₂/largely crystalline HfO₂ with an oxide layer of 50% In and 50% Li", "family": "dipole layers between amorphous silica and largely crystalline hafnia", "design": {"dopant": "Li", "codopant": "In", "share": 50}, "added_cations_1e14_per_cm2": {"In": 3.63, "Li": 3.63}, "method": "Learned potentials made this structure. NEP89 quenched the two films, and PET-MAD relaxed them, and then, with every mass set to 25 u, melted the middle of the stack at 5000 K, held it at 3200 K for 4.5 ps, cooled it to 1400 K in 9 ps and then to 100 K, and relaxed it. r²SCAN at 500 eV (PAW, Γ point, dipole correction) then relaxed it for up to 12 steps, towards 0.12 eV/Å. Atoms tagged 0 stayed where the potentials put them, and those tagged 2 moved as one body. The undoped stacks' and crystalline oxides' values were calculated beforehand in the DFT code, with the same PAW files. A threshold shift is the vacuum step of a blank, which is the same stack with a layer of HfO₂, less this stack's.", "check_against_measurements": "This method missed its check: for six elements, differences between mean shifts were 0.32 V off, where 0.25 was allowed and predicting no change gives 0.44. That supports a large change's direction, and not its size. The other quantities are unchecked. No measured shift was compared for In. No measured shift was compared for Li.", "limits": "There is no silicon channel, gate metal or fixed charge, and the layer was put at the interface by hand. The potentials have no explicit long-range electrostatics. PET-MAD's energies favour large dipoles more than r²SCAN's do, so it probably exaggerates differences between layers. The slab's free faces can set its gap. The melt's height is fixed by an assumed volume for each oxide, which the added thickness mostly repeats.", "note": "This is one small glass. Its step scatters from glass to glass by 0.6 to 1.2 V, depending on the layer, so only the mean of many is a prediction. A state's shares are as the DFT code divides it among the atoms, and another division would give other shares.", "zero_of_the_shifts": "The blank only adds HfO₂ to HfO₂, which should shift nothing, yet its vacuum step lies 0.26 ± 0.05 V from that of the stack with no layer, for an unknown cause. So the zero of these shifts is unsure by about that much, and those from the blank were mostly more negative than the measured ones.", "threshold_shift_of_all_cells_V": {"mean": -0.662, "standard_error": 0.074, "cells": 127, "mean_from_the_stack_with_no_layer": -0.394}, "r2SCAN": {"vacuum_step_hafnia_less_silica_eV": -1.247, "slab_gap_eV": 3.413, "highest_filled_state_shares": {"Si": 0.01, "O": 0.93, "Hf": 0.02, "Li": 0.01, "In": 0.03}, "lowest_empty_state_shares": {"Si": 0.04, "O": 0.56, "Hf": 0.12, "Li": 0.03, "In": 0.25}, "threshold_shift_V": -0.297, "largest_force_left_eV_per_angstrom": 0.07, "dopants": {"In": {"effective_coordination_number": 4.35, "oxygen_bond_angstrom": 2.1, "share_of_its_oxygens_on_Si": 0.35, "share_of_its_oxygens_on_Hf": 0.76}, "Li": {"effective_coordination_number": 2.85, "oxygen_bond_angstrom": 1.94, "share_of_its_oxygens_on_Si": 0.18, "share_of_its_oxygens_on_Hf": 0.82}}, "Si_O_Si_bridges": 42, "oxygens_on_one_Si": 12, "O_O_bonds": 0}, "structure_from_the_learned_potentials": {"cell_angstrom": [10.5, 10.5, 28.0], "elements": "Si O Si Si Si O O O O Si O O Si O O O O O Si O O Si O O Si Si O Si O Si O O O O Si O O Si O Si O O O Si Si O Si Si Si O Si O O O Si O O O O O O O O Si O O O O O Si O O Hf O Hf O O O O O O Hf O O O Hf Hf O Hf O O Hf Hf Hf O O Hf O Hf O O Hf Hf Hf O Hf O O O Hf O O Hf Hf Hf O O O O O O Hf O O Hf O O O O O O O O O O Hf O O Hf Hf O O O O O O O Li Li Li O In O O O In O In Li In", "tags": "0000100111000100000111001101100111011011100001101100001110011011110010002212121222122121222221112111211221222211221221211221112222211111121111111111111111111111", "positions_angstrom": [[8.664, 9.329, 6.197], [10.185, 8.838, 6.136], [7.684, 6.596, 6.05], [7.259, 2.282, 8.476], [5.473, 5.8, 11.864], [2.057, 10.131, 6.118], [5.978, 1.662, 7.682], [2.432, 6.044, 11.32], [3.459, 8.317, 12.116], [2.695, 2.333, 9.106], [9.453, 3.037, 5.203], [3.985, 9.291, 7.593], [4.941, 5.082, 6.223], [9.941, 10.053, 9.73], [10.035, 4.465, 7.452], [1.264, 8.725, 8.181], [8.048, 9.364, 7.717], [1.68, 3.224, 8.249], [7.469, 8.053, 8.516], [1.933, 1.975, 10.47], [3.444, 7.48, 9.503], [8.237, 4.998, 15.641], [6.226, 5.941, 5.707], [8.746, 0.332, 5.586], [5.195, 4.323, 9.141], [2.643, 7.588, 10.918], [8.416, 2.32, 7.36], [8.422, 10.336, 10.31], [4.071, 3.19, 9.383], [5.539, 1.998, 6.136], [4.389, 0.881, 5.866], [0.019, 6.202, 12.108], [9.937, 7.376, 9.645], [7.747, 1.184, 9.609], [3.386, 0.126, 6.907], [9.981, 2.943, 11.514], [0.458, 4.979, 9.852], [2.026, 5.938, 6.07], [8.4, 0.113, 11.907], [4.957, 8.844, 11.769], [6.721, 3.634, 9.185], [6.88, 1.986, 5.213], [7.811, 8.13, 5.448], [4.512, 8.522, 8.894], [0.859, 4.606, 8.366], [1.902, 3.564, 12.48], [0.955, 2.335, 11.757], [1.22, 8.806, 6.56], [2.479, 5.069, 12.61], [4.193, 5.019, 12.71], [9.922, 4.499, 5.823], [8.8, 5.603, 5.428], [1.813, 5.718, 7.671], [5.887, 7.891, 8.375], [9.962, 6.024, 10.607], [0.779, 0.892, 12.475], [5.252, 5.363, 10.35], [4.932, 5.23, 7.826], [3.539, 5.602, 5.604], [1.37, 8.553, 10.767], [6.967, 4.156, 15.14], [0.9, 5.006, 5.307], [4.906, 9.418, 10.229], [0.348, 8.721, 9.529], [7.692, 8.798, 10.04], [8.438, 5.523, 10.641], [4.967, 3.49, 5.912], [1.839, 7.519, 5.817], [9.342, 8.414, 13.054], [8.409, 1.913, 5.789], [7.998, 6.759, 7.664], [3.024, 1.074, 8.15], [6.291, 5.226, 21.271], [7.403, 3.476, 20.981], [0.551, 8.501, 17.041], [10.124, 10.474, 20.783], [8.774, 5.073, 19.027], [7.733, 1.727, 22.795], [5.786, 7.394, 11.86], [4.924, 1.724, 22.747], [10.123, 3.469, 20.779], [3.627, 10.473, 22.37], [6.226, 3.288, 17.431], [2.154, 10.473, 20.978], [7.404, 10.478, 20.981], [10.411, 6.997, 13.967], [1.039, 1.723, 21.26], [1.342, 1.774, 19.174], [1.041, 8.723, 21.263], [2.482, 8.724, 22.793], [2.482, 1.726, 22.786], [8.879, 3.474, 22.368], [1.041, 5.222, 21.261], [2.55, 3.393, 18.644], [6.84, 1.442, 19.239], [9.159, 3.966, 16.509], [6.292, 8.728, 21.269], [3.723, 1.718, 18.13], [7.73, 6.881, 18.629], [6.397, 5.178, 19.176], [4.875, 10.476, 20.787], [2.439, 0.064, 18.626], [3.812, 7.355, 18.727], [8.878, 10.476, 22.37], [7.735, 5.225, 22.797], [7.673, 3.372, 18.759], [10.176, 1.724, 22.739], [4.925, 5.225, 22.746], [2.153, 6.973, 20.979], [6.288, 1.727, 21.27], [6.647, 5.11, 12.682], [6.634, 2.638, 12.485], [3.627, 6.973, 22.371], [3.625, 3.473, 22.37], [8.565, 0.064, 19.085], [10.122, 6.972, 20.779], [4.925, 8.723, 22.743], [1.255, 8.877, 19.103], [2.482, 5.223, 22.792], [5.545, 7.122, 17.869], [0.355, 8.824, 14.97], [8.881, 6.974, 22.371], [7.735, 8.73, 22.797], [9.036, 1.932, 18.237], [2.474, 5.565, 16.064], [4.026, 9.287, 18.726], [4.874, 6.974, 20.786], [10.177, 5.222, 22.736], [4.874, 3.474, 20.788], [2.154, 3.475, 20.975], [10.177, 8.719, 22.739], [3.759, 5.1, 18.058], [9.55, 7.337, 17.919], [9.554, 9.988, 17.47], [8.356, 0.606, 14.663], [5.568, 5.122, 17.12], [0.562, 6.421, 16.035], [7.403, 6.977, 20.986], [9.949, 10.332, 13.589], [5.517, 3.719, 13.947], [1.709, 3.907, 16.871], [7.386, 8.868, 19.146], [7.475, 6.012, 16.708], [1.984, 5.793, 13.993], [8.93, 5.788, 14.453], [5.23, 1.923, 14.666], [1.322, 5.022, 19.203], [1.989, 0.527, 15.296], [5.202, 0.373, 18.908], [7.884, 7.941, 11.93], [5.552, 9.806, 12.844], [9.535, 1.515, 16.31], [1.846, 10.13, 16.864], [0.372, 1.154, 14.936], [2.597, 7.302, 17.128], [6.718, 0.809, 13.445], [4.367, 4.876, 15.446], [10.385, 5.281, 17.771], [5.003, 2.031, 16.621], [8.123, 3.768, 11.635]]}, "structure_after_r2SCAN": {"cell_angstrom": [10.5, 10.5, 28.0], "elements": "Si O Si Si Si O O O O Si O O Si O O O O O Si O O Si O O Si Si O Si O Si O O O O Si O O Si O Si O O O Si Si O Si Si Si O Si O O O Si O O O O O O O O Si O O O O O Si O O Hf O Hf O O O O O O Hf O O O Hf Hf O Hf O O Hf Hf Hf O O Hf O Hf O O Hf Hf Hf O Hf O O O Hf O O Hf Hf Hf O O O O O O Hf O O Hf O O O O O O O O O O Hf O O Hf Hf O O O O O O O Li Li Li O In O O O In O In Li In", "tags": "0000100111000100000111001101100111011011100001101100001110011011110010002212121222122121222221112111211221222211221221211221112222211111121111111111111111111111", "positions_angstrom": [[8.664, 9.329, 6.197], [10.185, 8.838, 6.136], [7.684, 6.596, 6.05], [7.259, 2.282, 8.476], [5.525, 5.778, 11.85], [2.057, 10.131, 6.118], [5.978, 1.662, 7.682], [2.496, 5.986, 11.274], [3.468, 8.277, 12.106], [2.716, 2.343, 9.092], [9.453, 3.037, 5.203], [3.985, 9.291, 7.593], [4.941, 5.082, 6.223], [9.955, 10.05, 9.717], [10.035, 4.465, 7.452], [1.264, 8.725, 8.181], [8.048, 9.364, 7.717], [1.68, 3.224, 8.249], [7.469, 8.053, 8.516], [1.978, 1.949, 10.45], [3.446, 7.47, 9.482], [8.404, 4.831, 15.532], [6.226, 5.941, 5.707], [8.746, 0.332, 5.586], [5.216, 4.328, 9.135], [2.656, 7.547, 10.902], [8.416, 2.32, 7.36], [8.432, 10.321, 10.29], [4.088, 3.199, 9.379], [5.539, 1.998, 6.136], [4.389, 0.881, 5.866], [0.1, 6.292, 12.037], [9.938, 7.381, 9.595], [7.752, 1.169, 9.6], [3.386, 0.126, 6.907], [10.046, 2.91, 11.532], [0.469, 4.982, 9.849], [2.026, 5.938, 6.07], [8.444, 0.046, 11.896], [4.965, 8.824, 11.769], [6.735, 3.648, 9.146], [6.88, 1.986, 5.213], [7.811, 8.13, 5.448], [4.512, 8.522, 8.894], [0.859, 4.606, 8.366], [1.963, 3.502, 12.463], [1.01, 2.275, 11.741], [1.22, 8.806, 6.56], [2.564, 4.997, 12.552], [4.262, 4.928, 12.644], [9.922, 4.499, 5.823], [8.8, 5.603, 5.428], [1.813, 5.718, 7.671], [5.887, 7.891, 8.375], [9.984, 6.053, 10.574], [0.83, 0.803, 12.393], [5.307, 5.378, 10.329], [4.932, 5.23, 7.826], [3.539, 5.602, 5.604], [1.379, 8.515, 10.76], [7.126, 4.013, 15.026], [0.9, 5.006, 5.307], [4.899, 9.41, 10.232], [0.36, 8.718, 9.524], [7.703, 8.786, 10.034], [8.475, 5.529, 10.655], [4.967, 3.49, 5.912], [1.839, 7.519, 5.817], [9.284, 8.338, 13.182], [8.409, 1.913, 5.789], [7.998, 6.759, 7.664], [3.024, 1.074, 8.15], [6.536, 5.144, 21.131], [7.648, 3.394, 20.84], [0.756, 8.436, 16.945], [10.369, 10.392, 20.643], [8.968, 5.016, 18.93], [7.978, 1.645, 22.654], [5.799, 7.378, 11.864], [5.169, 1.641, 22.606], [10.368, 3.387, 20.639], [3.872, 10.391, 22.23], [6.425, 3.204, 17.322], [2.4, 10.39, 20.838], [7.649, 10.396, 20.841], [10.499, 6.945, 13.923], [1.284, 1.641, 21.12], [1.572, 1.687, 19.039], [1.286, 8.641, 21.122], [2.727, 8.642, 22.652], [2.727, 1.644, 22.646], [9.124, 3.391, 22.228], [1.286, 5.14, 21.121], [2.761, 3.302, 18.518], [7.061, 1.355, 19.095], [9.3, 3.819, 16.465], [6.537, 8.645, 21.129], [3.951, 1.641, 18.021], [7.905, 6.818, 18.491], [6.603, 5.093, 19.037], [5.12, 10.394, 20.647], [2.68, -0.01, 18.489], [4.013, 7.273, 18.609], [9.123, 10.394, 22.23], [7.98, 5.142, 22.657], [7.897, 3.297, 18.623], [10.421, 1.642, 22.599], [5.17, 5.143, 22.605], [2.398, 6.891, 20.839], [6.533, 1.644, 21.13], [6.705, 5.109, 12.675], [6.751, 2.599, 12.426], [3.872, 6.89, 22.231], [3.87, 3.391, 22.23], [8.775, -0.023, 18.958], [10.367, 6.89, 20.639], [5.17, 8.641, 22.602], [1.491, 8.791, 18.967], [2.727, 5.141, 22.651], [5.743, 7.029, 17.734], [0.582, 8.761, 14.853], [9.126, 6.892, 22.23], [7.98, 8.648, 22.656], [9.294, 1.851, 18.2], [2.641, 5.485, 15.966], [4.254, 9.194, 18.594], [5.119, 6.892, 20.646], [10.422, 5.139, 22.596], [5.119, 3.392, 20.647], [2.399, 3.393, 20.834], [10.422, 8.637, 22.598], [3.956, 5.016, 17.952], [9.723, 7.303, 17.826], [9.774, 9.93, 17.35], [8.483, 0.598, 14.633], [5.761, 5.039, 17.016], [0.71, 6.362, 15.969], [7.648, 6.895, 20.846], [10.04, 10.265, 13.573], [5.609, 3.648, 13.882], [1.904, 3.811, 16.75], [7.549, 8.793, 19.016], [7.688, 5.901, 16.568], [2.095, 5.736, 13.926], [9.166, 5.523, 14.322], [5.327, 1.853, 14.587], [1.545, 4.954, 19.066], [2.156, 0.298, 15.096], [5.458, 0.239, 18.762], [7.882, 7.954, 11.972], [5.573, 9.793, 12.833], [9.746, 1.493, 16.242], [2.079, 10.043, 16.74], [0.546, 1.062, 14.855], [2.8, 7.22, 17.008], [6.831, 0.761, 13.394], [4.53, 4.827, 15.347], [10.564, 5.231, 17.685], [5.218, 1.923, 16.531], [8.239, 3.81, 11.715]]}, "run_times": ["melt and quench of 2 cells with the learned potential PET-MAD, 64 runs (160 atoms): 4,083 to 8,524 s each on 4 vCPUs (AMD EPYC).", "r²SCAN relaxation, 127 runs (160 atoms): 105 to 904 s each on 16 vCPUs (AMD EPYC, Intel Xeon).", "HSE06 single point, 4 runs (160 atoms): 442 to 1,433 s each on 16 vCPUs (AMD EPYC, Intel Xeon)."]}